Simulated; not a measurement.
{"formula": "Pb3(B3O7)(NO3)", "space_group": "Pnma", "property": "relaxed structure and ground state", "method": {"name": "HSE06", "program": "VASP 6.6.1", "in_general": "The crystal is relaxed with density functional theory in VASP, a plane-wave PAW code, using HSE06, a hybrid functional with a quarter of exact exchange at short range, with spin. DFT starts from a learned potential's guess (PET-MAD or PET-OMat) where that lies near the starting structure, and from the starting structure too where the guess goes far. A few collinear magnetic orders are tried wherever a moment survives, and the relaxation keeps the starting symmetry unless such an order lowers it. All this is at 0 K, for perfectly ordered crystals, without zero-point energy, spin–orbit coupling, a Hubbard U or long-range dispersion forces. VASP gives the energies, forces and stresses, and our own optimiser moves the atoms and the cell, with the stress corrected for the finite cutoff."}, "structure": {"cell": {"a": 10.516, "b": 8.062, "c": 11.224}, "sites": [["Pb", "4c", 0.2277, 0.25, 0.0427], ["Pb", "8d", 0.0793, 0.5246, 0.7673], ["B", "4c", 0.1586, 0.25, 0.308], ["B", "8d", 0.1282, 0.1, 0.4991], ["N", "4c", 0.393, 0.25, 0.5894], ["O", "4c", 0.051, 0.25, 0.2242], ["O", "4c", 0.1101, 0.25, 0.5578], ["O", "4c", 0.2786, 0.25, 0.2396], ["O", "4c", 0.3837, 0.25, 0.6997], ["O", "8d", 0.1002, 0.6162, 0.0343], ["O", "8d", 0.1249, 0.5418, 0.5644], ["O", "8d", 0.1538, 0.098, 0.3803]], "relaxed_in": "HSE06", "starting_structure": "a measured one from the Crystallography Open Database", "before_relaxation": {"space_group": "Pnma", "cell": {"a": 10.348, "b": 7.891, "c": 11.212}, "sites": [["Pb", "4c", 0.2237, 0.25, 0.0362], ["Pb", "8d", 0.0867, 0.5191, 0.7647], ["B", "4c", 0.1539, 0.25, 0.3043], ["B", "8d", 0.1232, 0.0974, 0.4963], ["N", "4c", 0.3838, 0.25, 0.5942], ["O", "4c", 0.0437, 0.25, 0.2223], ["O", "4c", 0.1002, 0.25, 0.5538], ["O", "4c", 0.2734, 0.25, 0.2332], ["O", "4c", 0.3616, 0.25, 0.7012], ["O", "8d", 0.1024, 0.6151, 0.0377], ["O", "8d", 0.1209, 0.5484, 0.561], ["O", "8d", 0.1527, 0.0952, 0.3767]]}}, "values": {"volume_Å3_per_atom": 13.99, "density_g_per_cm3": 5.78, "formation_energy_eV_per_atom": -1.643, "magnetic_order": "none"}, "measured": ["Measured at an unlisted temperature: a = 10.348 Å, b = 7.891 Å and c = 11.212 Å (Song et al., Inorganic Chemistry, 2013; COD 4335616). The relaxed volume is 3.9% larger. In the measured cell, the relaxed fractional coordinates put every atom within 0.23 Å of its measured place."], "notes_on_the_results": {"notes": ["Relaxed Pb₃(B₃O₇)(NO₃): space group Pnma, 68 atoms in the primitive cell, 13.99 Å³ per atom, 5.78 g/cm³", "Neighbours: Pb1 has 4 O (1 at 2.27, 2 at 2.30 and 1 at 2.76 Å) [PbO₄, all to one side, with angles of 56, 75, 94 and 112°; 2 more O at 3.24 Å]. Pb2 has 8 O (3 at 2.28 to 2.37 and 5 at 3.02 to 3.14 Å) [distorted PbO₃ trigonal pyramid; 1 more O at 3.25 Å]. B1 has 4 O (3 at 1.47 and 1 at 1.48 Å). B2 has 3 O (2 at 1.36 and 1 at 1.39 Å). N has 3 O (1 at 1.24 and 2 at 1.25 Å). O1 has 1 B at 1.47 Å and 3 Pb (2 at 2.28 and 1 at 2.76 Å). O2 has 2 B at 1.39 Å (121° apart). O3 has 1 B at 1.48 Å and 3 Pb (1 at 2.27 and 2 at 2.37 Å). O4 and O5 have 1 N at 1.24 to 1.25 Å. O6 has 1 B at 1.36 Å and 2 Pb at 2.30 and 2.33 Å. O7 has 2 B at 1.36 and 1.47 Å (123° apart) and 1 Pb at 3.02 Å. The shortest Pb–B distance is 3.06 Å, Pb–N 3.37 Å and Pb–Pb 3.63 Å.", "Formation energy: −1.643 eV per atom, from fcc Pb (space group Fm-3m), α-rhombohedral B (space group R-3m), N₂ molecules and O₂ molecules.", "Magnetism: no moments.", "r²SCAN had relaxed the crystal to 13.64 Å³ per atom.", "Band gap (HSE06): no result, since the search for the band edges couldn't be completed."]}, "run_times": {"this_calculation": ["The learned potential PET-MAD, first guess at the structure, which DFT may not use (68 atoms): 22 s on 4 vCPUs (Intel Xeon).", "VASP, r²SCAN single point, 2 runs (68 atoms): 30 min (24 k-points) and 31 min (8 k-points, spin-polarised, light settings) on 16 vCPUs (AMD EPYC).", "VASP, r²SCAN single point (68 atoms, 2 k-points): 15 min on 4 vCPUs (AMD EPYC).", "The learned potential PET-OMat, finite-difference Hessian to precondition DFT's relaxation, 3 runs (68 atoms): 17 to 40 s each on 4 vCPUs, summing to 79 s.", "VASP, r²SCAN relaxation (68 atoms, 8 k-points, 6 steps): 62 min on 16 vCPUs (Intel Xeon).", "VASP, r²SCAN relaxation (68 atoms, 24 k-points, 3 steps): 31 min on 32 vCPUs (Intel Xeon).", "VASP, HSE06 relaxation (68 atoms, 2 k-points, 9 steps): 4.0 h on 32 vCPUs (Intel Xeon).", "VASP, r²SCAN single point with band energies (68 atoms, 12 k-points, bands at 62 k-points): 87 min on 16 vCPUs (Intel Xeon).", "Together these used 202 vCPU-hours."]}}